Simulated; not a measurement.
{"formula": "Sr2Ir3InSn4", "space_group": "P-4m2", "property": "electric field gradients and quadrupole couplings", "method": {"name": "r²SCAN", "program": "dft", "known_error": "These runs use's own PAW data, which differ from the ground state's."}, "notes": ["The gradients are for atoms at rest. Vzz is the tensor's principal value of largest size. A coupling is the size of eQVzz/h, for the isotope's tabulated quadrupole moment Q (Stone, IAEA, INDC(NDS)-0833, 2021). A site's number counts its element's sites in the structure's order.", "Spin–orbit coupling is left out, which can move the gradients at and beside Ir, In and Sn. In our tests it moved some heavy elements' by next to nothing, and Bi's in Bi₂Se₃ by over half."], "caution": "Some of these results are doubtful; see the notes after them.", "values": {"sites": {"Sr": {"Vzz_1e21_V_per_m2": 3.36, "asymmetry": 0.35, "isotope": "87Sr", "quadrupole_coupling_size_MHz": 24.8, "highest_NQR_line_MHz": 4.09}, "Ir1": {"Vzz_1e21_V_per_m2": -3.57, "asymmetry": 0.0, "Vzz_axis": "along c", "isotope": "191Ir", "quadrupole_coupling_size_MHz": 70.4, "highest_NQR_line_MHz": 35.2}, "Ir2": {"Vzz_1e21_V_per_m2": -6.83, "asymmetry": 0.71, "Vzz_axis": "along c (towards a neighbouring Sn)", "isotope": "191Ir", "quadrupole_coupling_size_MHz": 135, "highest_NQR_line_MHz": 72.8}, "In": {"Vzz_1e21_V_per_m2": -4.04, "asymmetry": 0.0, "isotope": "115In", "quadrupole_coupling_size_MHz": 75.4, "highest_NQR_line_MHz": 12.6}, "Sn1": {"Vzz_1e21_V_per_m2": -6.64, "asymmetry": 0.0}, "Sn2": {"Vzz_1e21_V_per_m2": -6.25, "asymmetry": 0.0}, "Sn3": {"Vzz_1e21_V_per_m2": 6.33, "asymmetry": 0.93}}}, "structure": {"cell": {"a": 4.542, "c": 11.366}, "sites": [["Sr", "2g", 0, 0.5, 0.258], ["Ir", "1a", 0, 0, 0], ["Ir", "2g", 0, 0.5, 0.6229], ["In", "1b", 0.5, 0.5, 0], ["Sn", "1c", 0.5, 0.5, 0.5], ["Sn", "1d", 0, 0, 0.5], ["Sn", "2g", 0, 0.5, 0.8536]], "relaxed_in": "r²SCAN", "starting_structure": "a calculated one from the Alexandria database"}, "ground_state": {"method": "r²SCAN", "program": "dft", "energy_above_hull_meV_per_atom": 95, "magnetic_order": "none"}, "notes_on_the_results": {"notes": ["By Löwdin's projections in the DFT code, Ir1's d orbitals hold 8.24 electrons, and dxy + dx²−y² − (dxz + dyz)/2 − dz² is +0.05, with z along the axis of Vzz; Ir2's d orbitals hold 8.28 electrons, and dxy + dx²−y² − (dxz + dyz)/2 − dz² is −0.01, with z along the axis of Vzz. These counts move charge from anions to cations, so they compare only between sites with like neighbours, and to about 0.03 electron. A positive imbalance makes Vzz more positive, but uneven p orbitals, which aren't counted, often outweigh it.", "The gradient at Ir1 and Ir2 is less sure than the known error says.", "At Sr, In, Sn1, Sn2 and Sn3, a coarser mesh of k-points may change the gradient by up to a quarter, or by 0.04 × 10²¹ V/m² where it is small.", "Where the asymmetry is near 1, Vzz's sign and axis say little."]}, "run_times": {"this_property": ["r²SCAN single point with electric field gradients (10 atoms, 1,620 k-points): 2.7 min on 4 vCPUs (Intel Xeon).", "r²SCAN single point with electric field gradients on a coarser k-mesh as a check (10 atoms, 784 k-points): 35 s on 4 vCPUs (Intel Xeon).", "r²SCAN single point (10 atoms, 384 k-points): 89 s on 4 vCPUs (Intel Xeon).", "Together these used 19 vCPU-minutes."]}}